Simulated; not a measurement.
{"material": "Tl(0001) on SiO₂(101) (α-cristobalite structure)", "family": "metal films on oxides and halides", "design": {"metal": "Tl(0001)", "substrate": "cristobalite-SiO2(101)"}, "interface": "Tl(0001) on SiO₂(101) (α-cristobalite structure)", "metal_structure": "hcp", "model": "A clean film on a clean face, at 0 K. It is strained to a common cell with at least six of its atoms to a layer, and never to a smaller one or a multiple of that, even where the two lattices match, so it usually meets the face at many different sites. The work of adhesion is the work to part them, or twice the metal's surface energy if that is less. The contact angle follows from it by the Young–Dupré equation.", "method": "r²SCAN+rVV10 with PAW, in the DFT code. The learned potential PET-MAD searched for the face's reconstruction and the film's placing, and DFT relaxed the lowest that it found, with the ceramic's lower half held and the film's outer layers rigid. There is no dipole correction. The search had left different reconstructions on the slab's top and its underside, and the film was laid on each. The first is the top's, and the second is the underside's, copied to the top. The work is counted from the more stable interface, which is the second, to the lower of the two bare slabs and of the two free films. The structures, the distances and the work before the sides relax are that interface's. The ceramic's surface energy is that of a slab with the lower of those two reconstructions on both sides, by r²SCAN+rVV10, with its own PAW datasets and a smooth cutoff centred on 540 eV. The metal's surface energy is for the film's own strain, by r²SCAN+rVV10, with its own PAW datasets and a smooth cutoff centred on 300 eV. The crystal was strained in the plane as the film is, and its planes' spacing was relaxed. A slab of eight such planes, with one cell in the plane and so no room to reconstruct, was relaxed along its normal, and counted from that crystal. Left free, its planes had moved sideways by under 0.5 Å. With no strain that method gives 0.46 J/m², against 0.47 at 450 eV in the DFT code. Each material's crystal and the ceramic's surface energy were calculated once beforehand, and aren't among this design's timed runs. The crystals are from the DFT code.", "check_against_measurements": {"summary": "The work of adhesion was compared with published wetting, mostly read at second hand (Harding 1970, Ogino 1973, Li 1992, Gladkikh 2015, and others). Nearly all is of liquid drops, whose works were divided by 0.78, the median ratio of the liquids' measured tensions to the calculated surface energies. On 46 pairs, changes were 0.73 J/m² off, against 0.84 for predicting none, but changes of substrate alone were no better than predicting none, and Fe, Co and Ni on silica came out about 1 J/m² too low. So the least change is supported only for a change of metal. A single contact angle, fitted to all pairs, does better, at 0.60. Pairs that reacted in the laboratory were left out, though some are allowed here, such as Ti on MgO. The angle was not scored, and the height and the barrier are unchecked. Three pairs that were found later, on Y₂O₃ and BaTiO₃, were missed by 0.4 to 0.6 J/m², and leave those figures nearly as they are. Only 16 of the listed crystals were compared, so the rest are unchecked, as are films of Sb, Bi and compounds.", "properties": {"work of adhesion": {"bar": "missed, with an error in a change of 0.73 J/m² where at most 0.45 was allowed, and 73% of signs right where 80% were needed", "least_change_taken_as_resolved": "0.8 J/m²"}}, "failed": {"a work of adhesion's change between two substrates": "an error in a change of 0.68 J/m², against a bar of 0.45 and 0.60 for predicting no change"}}, "caution": "Some of these results are doubtful; see the notes after them.", "work_of_adhesion_J_per_m2": null, "work_to_part_J_per_m2": null, "work_to_part_before_sides_relax_J_per_m2": null, "work_to_part_by_PET_MAD_J_per_m2": null, "given_back_as_sides_relax_J_per_m2": null, "contact_angle_degrees": null, "metal_surface_energy_J_per_m2": 0.51, "ceramic_surface_energy_mean_of_both_faces_J_per_m2": 0.78, "first_layer_above_highest_ceramic_atom_angstrom": null, "first_layer_to_nearest_ceramic_atom": null, "in_the_top_angstrom_of_a_cell_of_the_bare_face": "1 O, for the reconstruction under the film", "area_angstrom2": 81.6, "film_principal_strains": [0.061, 0.0427], "angle_as_laid_between_film_shortest_in_plane_bond_and_face_shortest_repeat_degrees": 18.8, "k_mesh": [3, 3, 1], "electron_barrier_with_HSE06_edges_eV": null, "ceramic_HSE06_gap_on_its_mesh_eV": 7.63, "barrier_range_over_the_middle_atoms_eV": null, "barrier_definition": "The bulk's HSE06 conduction edge, lined up on the electrostatic potential at the slab's middle atoms, less the slab's r²SCAN+rVV10 Fermi level. The range is the span of those atoms' line-ups. That span is between single sites of a thin, relaxed slab, and isn't the mean's error. In 173 test designs the innermost atoms alone moved the mean by at most about 0.25 eV.", "crystals": ["SiO₂ is indexed in P41212, with a = 4.897 Å, c = 6.746 Å, as DFT relaxed it. It started from the Crystallography Open Database's entry 9009686, which PET-MAD relaxed first."], "structure_relaxed_by_PET_MAD": {"cell_angstrom": [[-8.336, 4.897, 0.0], [-8.336, -4.897, 0.0], [0.0, 0.0, 37.09]], "elements": ["O", "O", "O", "O", "Si", "Si", "O", "O", "Si", "Si", "O", "O", "O", "O", "Si", "Si", "O", "O", "Si", "Si", "O", "O", "O", "O", "O", "O", "O", "O", "Si", "Si", "O", "O", "Si", "Si", "O", "O", "O", "O", "Si", "Si", "O", "O", "Si", "Si", "O", "O", "O", "O", "O", "O", "O", "O", "Si", "Si", "O", "O", "Si", "Si", "O", "O", "O", "O", "Si", "Si", "O", "O", "Si", "Si", "O", "O", "O", "O", "O", "O", "O", "O", "Si", "Si", "O", "O", "Si", "Si", "O", "O", "O", "O", "Si", "Si", "O", "O", "Si", "Si", "O", "O", "O", "O", "Tl", "Tl", "Tl", "Tl", "Tl", "Tl", "Tl", "Tl", "Tl", "Tl", "Tl", "Tl", "Tl", "Tl", "Tl", "Tl", "Tl", "Tl", "Tl", "Tl", "Tl", "Tl", "Tl", "Tl", "Tl", "Tl", "Tl", "Tl"], "positions_angstrom": [[-5.527, 2.805, 5.5], [-5.527, -2.092, 5.5], [-7.74, -3.398, 6.55], [-7.74, 1.498, 6.55], [-8.752, -3.938, 7.697], [-8.752, 0.959, 7.697], [-9.18, -0.573, 7.425], [-9.18, 4.324, 7.425], [-13.265, -1.136, 6.72], [-4.929, -1.136, 6.72], [-5.401, 0.38, 6.678], [-13.737, 0.38, 6.678], [-5.673, 2.808, 7.857], [-5.673, -2.089, 7.857], [-6.161, 1.785, 6.639], [-6.161, -3.112, 6.639], [-10.084, -3.034, 7.692], [-10.084, 1.863, 7.692], [-10.458, -1.474, 7.845], [-10.458, 3.423, 7.845], [-11.669, -1.141, 6.838], [-3.333, -1.141, 6.838], [-7.99, 1.087, 9.103], [-7.99, -3.81, 9.103], [-10.878, -1.165, 9.364], [-2.543, -1.165, 9.364], [-5.753, 1.016, 10.438], [-14.089, 1.016, 10.438], [-7.338, 0.741, 10.53], [-7.338, -4.156, 10.53], [-7.6, 4.087, 10.88], [-7.6, -0.81, 10.88], [-11.242, -1.03, 10.928], [-2.906, -1.03, 10.928], [-3.278, 0.513, 11.217], [-11.613, 0.513, 11.217], [-12.52, -1.937, 11.312], [-4.184, -1.937, 11.312], [-4.594, 1.408, 11.488], [-12.93, 1.408, 11.488], [-8.035, 1.65, 11.67], [-8.035, -3.246, 11.67], [-8.396, -1.706, 11.965], [-8.396, 3.191, 11.965], [-9.984, -1.459, 11.833], [-9.984, 3.438, 11.833], [-5.118, 1.149, 13.006], [-13.47, 1.156, 12.999], [-7.96, 3.579, 13.474], [-7.96, -1.318, 13.474], [-3.04, 0.983, 14.637], [-11.389, 1.072, 14.614], [-4.632, 0.768, 14.484], [-12.971, 0.788, 14.476], [-13.262, -0.768, 14.8], [-4.982, -0.776, 14.815], [-8.489, -1.039, 14.965], [-8.452, 3.866, 14.976], [-8.852, -4.377, 15.191], [-8.884, 0.511, 15.176], [-9.79, -1.93, 15.327], [-9.746, 2.98, 15.372], [-10.139, -3.485, 15.562], [-10.146, 1.432, 15.561], [-5.398, 1.671, 15.59], [-13.777, 1.659, 15.581], [-5.662, 3.225, 15.912], [-5.719, -1.688, 15.917], [-7.24, 3.508, 15.98], [-7.298, -1.405, 15.996], [-2.174, 1.243, 17.138], [-10.553, 1.226, 17.12], [-13.38, -1.324, 17.37], [-5.128, -1.354, 17.39], [-9.778, -3.639, 19.69], [-9.77, 1.35, 19.654], [-2.64, 0.952, 18.636], [-10.971, 0.967, 18.634], [-11.328, -0.586, 18.883], [-3.036, -0.597, 18.832], [-15.278, -0.753, 19.917], [-6.963, -0.745, 19.734], [-7.383, 0.445, 18.66], [-15.881, 0.103, 18.634], [-7.661, 2.735, 20.209], [-7.672, -2.157, 19.462], [-8.188, 1.265, 19.85], [-8.179, -3.658, 19.657], [-3.904, 1.87, 19.059], [-12.258, 1.859, 19.055], [-12.657, -1.492, 18.779], [-4.356, -1.509, 18.778], [-13.693, -0.996, 19.94], [-5.389, -1.006, 19.947], [-7.692, 0.118, 20.967], [-15.823, 0.436, 20.956], [-5.07, -1.906, 23.403], [-8.884, -1.249, 23.497], [-11.148, -3.998, 23.376], [-12.394, -0.472, 23.395], [-6.347, 1.556, 23.48], [-15.935, 0.187, 23.732], [-9.92, 2.273, 23.535], [-3.038, -1.084, 26.196], [-6.644, -0.526, 26.147], [-9.092, -3.232, 26.292], [-10.24, 0.273, 26.224], [-12.55, -2.497, 26.171], [-13.712, 0.986, 26.223], [-7.809, 2.931, 26.278], [-5.1, -1.921, 28.832], [-8.672, -1.221, 28.832], [-11.054, -4.019, 28.832], [-12.244, -0.522, 28.832], [-6.29, 1.577, 28.832], [-15.817, 0.178, 28.832], [-9.863, 2.277, 28.832], [-3.115, -1.221, 31.59], [-6.687, -0.522, 31.59], [-9.069, -3.32, 31.59], [-10.26, 0.178, 31.59], [-12.641, -2.62, 31.59], [-13.832, 0.878, 31.59], [-7.878, 2.976, 31.59]]}, "structure_relaxed_by_DFT": {"cell_angstrom": [[-8.336, 4.897, 0.0], [-8.336, -4.897, 0.0], [0.0, 0.0, 37.09]], "elements": ["O", "O", "O", "O", "Si", "Si", "O", "O", "Si", "Si", "O", "O", "O", "O", "Si", "Si", "O", "O", "Si", "Si", "O", "O", "O", "O", "O", "O", "O", "O", "Si", "Si", "O", "O", "Si", "Si", "O", "O", "O", "O", "Si", "Si", "O", "O", "Si", "Si", "O", "O", "O", "O", "O", "O", "O", "O", "Si", "Si", "O", "O", "Si", "Si", "O", "O", "O", "O", "Si", "Si", "O", "O", "Si", "Si", "O", "O", "O", "O", "O", "O", "O", "O", "Si", "Si", "O", "O", "Si", "Si", "O", "O", "O", "O", "Si", "Si", "O", "O", "Si", "Si", "O", "O", "O", "O", "Tl", "Tl", "Tl", "Tl", "Tl", "Tl", "Tl", "Tl", "Tl", "Tl", "Tl", "Tl", "Tl", "Tl", "Tl", "Tl", "Tl", "Tl", "Tl", "Tl", "Tl", "Tl", "Tl", "Tl", "Tl", "Tl", "Tl", "Tl"], "positions_angstrom": [[-5.527, 2.805, 5.5], [-5.527, -2.092, 5.5], [-7.74, -3.398, 6.55], [-7.74, 1.498, 6.55], [-8.752, -3.938, 7.697], [-8.752, 0.959, 7.697], [-9.18, -0.573, 7.425], [-9.18, 4.324, 7.425], [-13.265, -1.136, 6.72], [-4.929, -1.136, 6.72], [-5.401, 0.38, 6.678], [-13.737, 0.38, 6.678], [-5.673, 2.808, 7.857], [-5.673, -2.089, 7.857], [-6.161, 1.785, 6.639], [-6.161, -3.112, 6.639], [-10.084, -3.034, 7.692], [-10.084, 1.863, 7.692], [-10.458, -1.474, 7.845], [-10.458, 3.423, 7.845], [-11.669, -1.141, 6.838], [-3.333, -1.141, 6.838], [-7.99, 1.087, 9.103], [-7.99, -3.81, 9.103], [-10.878, -1.165, 9.364], [-2.543, -1.165, 9.364], [-5.753, 1.016, 10.438], [-14.089, 1.016, 10.438], [-7.338, 0.741, 10.53], [-7.338, -4.156, 10.53], [-7.6, 4.087, 10.88], [-7.6, -0.81, 10.88], [-11.242, -1.03, 10.928], [-2.906, -1.03, 10.928], [-3.278, 0.513, 11.217], [-11.613, 0.513, 11.217], [-12.52, -1.937, 11.312], [-4.184, -1.937, 11.312], [-4.594, 1.408, 11.488], [-12.93, 1.408, 11.488], [-8.035, 1.65, 11.67], [-8.035, -3.246, 11.67], [-8.396, -1.706, 11.965], [-8.396, 3.191, 11.965], [-9.984, -1.459, 11.833], [-9.984, 3.438, 11.833], [-5.139, 1.146, 12.986], [-13.486, 1.152, 12.982], [-7.953, 3.578, 13.461], [-7.949, -1.319, 13.461], [-3.03, 0.994, 14.552], [-11.388, 1.026, 14.553], [-4.624, 0.753, 14.463], [-12.979, 0.764, 14.463], [-13.305, -0.791, 14.747], [-4.966, -0.798, 14.754], [-8.472, -1.048, 14.966], [-8.462, 3.842, 14.973], [-8.861, -4.4, 15.167], [-8.888, 0.499, 15.151], [-9.768, -1.952, 15.306], [-9.769, 2.954, 15.317], [-10.151, -3.503, 15.537], [-10.166, 1.404, 15.536], [-5.389, 1.648, 15.566], [-13.76, 1.65, 15.564], [-5.667, 3.202, 15.897], [-5.681, -1.689, 15.902], [-7.253, 3.459, 15.962], [-7.264, -1.405, 15.972], [-2.254, 1.207, 17.072], [-10.611, 1.202, 17.067], [-13.352, -1.322, 17.314], [-5.04, -1.326, 17.328], [-9.757, -3.549, 19.582], [-9.764, 1.368, 19.568], [-2.647, 0.958, 18.615], [-10.988, 0.96, 18.613], [-11.334, -0.598, 18.838], [-2.996, -0.602, 18.826], [-15.306, -0.708, 19.882], [-6.96, -0.696, 19.681], [-7.361, 0.513, 18.609], [-15.897, 0.125, 18.564], [-7.7, 2.786, 20.15], [-7.628, -2.113, 19.31], [-8.187, 1.299, 19.823], [-8.156, -3.6, 19.58], [-3.93, 1.86, 19.007], [-12.275, 1.859, 19.011], [-12.67, -1.496, 18.759], [-4.335, -1.494, 18.767], [-13.725, -0.978, 19.867], [-5.384, -0.956, 19.878], [-7.716, 0.128, 20.902], [-15.819, 0.512, 20.879], [-5.104, -1.923, 23.61], [-8.683, -1.244, 23.673], [-11.024, -4.023, 23.615], [-12.225, -0.497, 23.582], [-6.261, 1.592, 23.652], [-15.816, 0.169, 23.813], [-9.869, 2.289, 23.641], [-3.165, -1.208, 26.202], [-6.73, -0.532, 26.201], [-9.15, -3.307, 26.249], [-10.309, 0.185, 26.212], [-12.671, -2.596, 26.207], [-13.799, 0.905, 26.235], [-7.932, 2.922, 26.249], [-5.104, -1.918, 28.662], [-8.677, -1.219, 28.662], [-11.058, -4.017, 28.662], [-12.249, -0.519, 28.662], [-6.295, 1.58, 28.662], [-15.822, 0.18, 28.662], [-9.868, 2.279, 28.662], [-3.12, -1.219, 31.42], [-6.692, -0.519, 31.42], [-9.074, -3.317, 31.42], [-10.265, 0.18, 31.42], [-12.646, -2.618, 31.42], [-13.837, 0.88, 31.42], [-7.883, 2.979, 31.42]]}, "notes_on_the_results": {"warnings": ["The face's reconstructions come from short searches, so the film or the bare face may prefer yet another.", "To fit the cell, the film's area is enlarged by over 5%. The metal's surface energy is that strained film's. The comparison with measurements used unstrained ones, so it doesn't test this one."], "why_null": "Values of work_of_adhesion_J_per_m2, work_to_part_J_per_m2, work_to_part_before_sides_relax_J_per_m2, work_to_part_by_PET_MAD_J_per_m2, given_back_as_sides_relax_J_per_m2, contact_angle_degrees, first_layer_above_highest_ceramic_atom_angstrom, first_layer_to_nearest_ceramic_atom, electron_barrier_with_HSE06_edges_eV and barrier_range_over_the_middle_atoms_eV that aren't known to be sound are left out."}, "run_times": ["search of a film's placings with PET-MAD (124 atoms): 56 s on 16 vCPUs (AMD EPYC).", "r²SCAN+rVV10 relaxation of a slab, 5 runs (28 to 124 atoms): 42 to 532 s each on 16 vCPUs (AMD EPYC, Intel Xeon).", "r²SCAN+rVV10 single point of a bare slab, 2 runs (96 atoms): 41 to 52 s each on 16 vCPUs (AMD EPYC, Intel Xeon).", "r²SCAN+rVV10 single point of a bare film in the DFT code, 2 runs (28 atoms): 43 to 45 s each on 16 vCPUs (Intel Xeon).", "r²SCAN+rVV10 single point of a joined cell, 2 runs (124 atoms): 65 to 88 s each on 16 vCPUs (AMD EPYC, Intel Xeon).", "r²SCAN+rVV10 single point of a crystal (12 atoms): 40 s on 16 vCPUs (Intel Xeon).", "HSE06 single point of a crystal (12 atoms): 16 s on 16 vCPUs (Intel Xeon).", "search of a film's placings with PET-MAD (124 atoms): 91 s on 16 vCPUs (AMD EPYC).", "r²SCAN+rVV10 relaxation of a joined cell (124 atoms): 420 s on 16 vCPUs (Intel Xeon).", "r²SCAN+rVV10 relaxation of a bare slab, 2 runs (96 atoms): 72 to 201 s each on 16 vCPUs (AMD EPYC, Intel Xeon).", "r²SCAN+rVV10 relaxation of a bare film in the DFT code, 2 runs (28 atoms): 74 to 79 s each on 16 vCPUs (AMD EPYC).", "r²SCAN+rVV10 relaxation of a metal's crystal and slab, 4 runs (2 to 8 atoms): 9 to 19 s each on 16 vCPUs (AMD EPYC)."]}